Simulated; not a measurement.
{"material": "amorphous SiO₂/largely crystalline HfO₂ with an oxide layer of 75% Mo and 25% V", "family": "dipole layers between amorphous silica and largely crystalline hafnia", "design": {"dopant": "V", "codopant": "Mo", "share": 75}, "added_cations_1e14_per_cm2": {"Mo": 5.44, "V": 1.81}, "method": "Learned potentials made this structure. NEP89 quenched the two films, and PET-MAD relaxed them, and then, with every mass set to 25 u, melted the middle of the stack at 5000 K, held it at 3200 K for 4.5 ps, cooled it to 1400 K in 9 ps and then to 100 K, and relaxed it. r²SCAN at 500 eV (PAW, Γ point, dipole correction) then relaxed it for up to 12 steps, towards 0.12 eV/Å. Atoms tagged 0 stayed where the potentials put them, and those tagged 2 moved as one body. The undoped stacks' and crystalline oxides' values were calculated beforehand in the DFT code, with the same PAW files. A threshold shift is the vacuum step of a blank, which is the same stack with a layer of HfO₂, less this stack's.", "check_against_measurements": "This method missed its check: for six elements, differences between mean shifts were 0.32 V off, where 0.25 was allowed and predicting no change gives 0.44. That supports a large change's direction, and not its size. The other quantities are unchecked. No measured shift was compared for Mo. No measured shift was compared for V.", "limits": "There is no silicon channel, gate metal or fixed charge, and the layer was put at the interface by hand. The potentials have no explicit long-range electrostatics. PET-MAD's energies favour large dipoles more than r²SCAN's do, so it probably exaggerates differences between layers. The slab's free faces can set its gap. The melt's height is fixed by an assumed volume for each oxide, which the added thickness mostly repeats.", "note": "This is one small glass. Its step scatters from glass to glass by 0.6 to 1.2 V, depending on the layer, so only the mean of many is a prediction. A state's shares are as the DFT code divides it among the atoms, and another division would give other shares.", "zero_of_the_shifts": "The blank only adds HfO₂ to HfO₂, which should shift nothing, yet its vacuum step lies 0.26 ± 0.05 V from that of the stack with no layer, for an unknown cause. So the zero of these shifts is unsure by about that much, and those from the blank were mostly more negative than the measured ones. This layer's mean shift is negative from the blank and positive from the stack with no layer, so the calculation doesn't show which way it moves a threshold.", "threshold_shift_of_all_cells_V": {"mean": -0.216, "standard_error": 0.086, "cells": 121, "mean_from_the_stack_with_no_layer": 0.033}, "r2SCAN": {"vacuum_step_hafnia_less_silica_eV": 0.57, "slab_gap_eV": 0.559, "highest_filled_state_shares": {"Si": 0.0, "O": 0.94, "Hf": 0.06, "Mo": 0.0, "V": 0.0}, "lowest_empty_state_shares": {"Si": 0.01, "O": 0.26, "Hf": 0.0, "Mo": 0.01, "V": 0.72}, "threshold_shift_V": -2.652, "largest_force_left_eV_per_angstrom": 2.12, "dopants": {"Mo": {"effective_coordination_number": 4.02, "oxygen_bond_angstrom": 1.792, "share_of_its_oxygens_on_Si": 0.07, "share_of_its_oxygens_on_Hf": 0.56}, "V": {"effective_coordination_number": 3.27, "oxygen_bond_angstrom": 1.677, "share_of_its_oxygens_on_Si": 0.29, "share_of_its_oxygens_on_Hf": 0.0}}, "Si_O_Si_bridges": 46, "oxygens_on_one_Si": 4, "O_O_bonds": 0}, "structure_from_the_learned_potentials": {"cell_angstrom": [10.5, 10.5, 31.0], "elements": "Si Si Si O O Si O Si O O O O O Si O Si O Si O O O Si O O Si O O O O O Si Si Si O Si Si O Si O O O O Si O Si O O O O O Si Si O O O Si Si O O O Si O O Si O O O O O O O O Hf O O O Hf O O O O O O O O O O O Hf Hf O O O O Hf O Hf Hf Hf Hf Hf O O O O Hf O Hf O Hf Hf O O O O Hf O O Hf O Hf Hf Hf O O Hf Hf O Hf Hf O O O O Hf O O O O O O O O O Mo O Mo O V O O Mo Mo O O O O O O O O Mo O O O O O O Mo O O O O V O", "tags": "1000001001111010101000100000111111001100000110100011111111101111011010001222122122122221111112211121212112121222112111222112211122122121112212211111111111111111111111111111111", "positions_angstrom": [[3.853, 6.252, 12.136], [4.351, 6.326, 9.001], [2.448, 8.462, 8.152], [2.838, 4.144, 6.312], [7.627, 9.33, 5.454], [5.653, 1.527, 7.901], [5.168, 0.756, 9.224], [7.677, 0.293, 6.148], [6.146, 0.677, 6.582], [8.955, 8.347, 18.069], [7.628, 7.766, 12.459], [3.92, 6.208, 10.537], [3.153, 7.666, 12.565], [7.079, 5.138, 6.254], [6.47, 1.286, 11.958], [1.261, 4.443, 6.562], [2.032, 3.733, 10.565], [0.442, 7.311, 6.503], [4.4, 9.305, 10.866], [1.574, 8.473, 6.768], [0.241, 3.421, 5.76], [9.214, 2.897, 6.077], [9.078, 5.608, 12.249], [8.537, 1.519, 5.418], [8.112, 7.9, 6.084], [5.745, 7.101, 8.842], [7.882, 7.853, 7.705], [10.353, 6.924, 7.953], [9.935, 4.004, 10.296], [8.702, 0.244, 12.305], [0.269, 7.345, 9.515], [8.072, 1.504, 11.52], [8.57, 6.918, 11.443], [0.996, 6.063, 10.176], [7.291, 6.694, 8.694], [4.309, 4.074, 6.99], [5.432, 9.095, 13.208], [6.311, 7.558, 13.397], [3.362, 9.729, 8.5], [4.557, 2.524, 7.303], [8.149, 4.062, 5.693], [8.451, 0.153, 7.566], [8.473, 1.536, 8.435], [9.689, 7.818, 10.65], [3.939, 10.435, 9.795], [7.405, 5.312, 7.846], [1.379, 8.503, 9.386], [3.285, 7.091, 8.066], [7.002, 2.208, 8.504], [9.685, 7.836, 5.65], [3.943, 9.041, 12.393], [9.605, 4.118, 11.887], [7.757, 6.354, 10.175], [2.993, 5.009, 12.686], [10.155, 0.88, 14.449], [10.084, 0.041, 13.057], [2.302, 0.921, 12.035], [8.7, 1.306, 10.032], [0.745, 0.536, 12.064], [4.376, 4.826, 8.425], [2.049, 3.796, 12.195], [5.367, 6.432, 12.704], [2.6, 2.358, 12.7], [0.873, 4.511, 9.745], [0.984, 4.418, 8.181], [2.851, 0.879, 10.524], [3.067, 10.278, 12.909], [9.368, 2.627, 7.675], [8.533, 2.932, 12.157], [7.318, 6.586, 5.52], [1.026, 5.926, 5.924], [5.529, 4.662, 6.065], [6.725, 9.925, 21.535], [3.962, 6.357, 23.76], [6.449, 1.11, 25.519], [3.962, 9.856, 23.761], [9.384, 4.552, 20.273], [6.491, 6.357, 23.562], [1.244, 6.353, 23.583], [7.049, 3.402, 16.039], [6.448, 4.608, 25.516], [3.649, 1.103, 25.58], [5.342, 10.083, 20.069], [8.889, 8.105, 25.582], [1.203, 4.603, 25.539], [6.449, 8.113, 25.512], [9.218, 2.85, 23.768], [2.732, 8.691, 20.865], [9.406, 1.276, 20.035], [5.315, 7.582, 16.585], [4.439, 2.436, 16.948], [2.708, 4.48, 21.722], [5.118, 6.31, 20.119], [6.491, 9.864, 23.558], [2.5, 6.354, 25.162], [2.896, 2.755, 19.898], [4.403, 8.262, 20.028], [4.035, 4.505, 20.363], [10.336, 1.102, 24.062], [1.426, 2.951, 21.497], [7.742, 9.855, 25.147], [6.088, 9.531, 16.595], [1.245, 9.855, 23.582], [7.855, 4.617, 21.7], [5.284, 2.764, 19.967], [2.5, 2.852, 25.162], [8.287, 6.279, 19.932], [10.333, 4.602, 24.065], [2.704, 1.0, 21.622], [7.741, 6.354, 25.149], [2.5, 9.854, 25.163], [9.218, 9.853, 23.766], [1.024, 7.833, 18.502], [0.317, 6.152, 20.064], [6.493, 2.853, 23.56], [6.781, 2.872, 21.416], [9.609, 6.945, 15.499], [7.938, 1.047, 21.48], [7.741, 2.851, 25.148], [3.649, 8.104, 25.579], [5.08, 4.606, 24.043], [6.779, 6.381, 21.37], [9.695, 7.873, 20.026], [1.246, 2.848, 23.58], [3.964, 2.855, 23.764], [1.218, 9.801, 21.481], [2.334, 8.329, 16.873], [5.473, 8.138, 21.891], [5.079, 8.108, 24.041], [5.081, 1.106, 24.042], [7.778, 0.222, 18.852], [1.205, 8.105, 25.54], [8.887, 4.601, 25.58], [10.37, 4.768, 18.048], [10.334, 8.104, 24.064], [5.424, 4.548, 21.895], [10.455, 4.301, 21.946], [5.336, 1.185, 21.926], [1.205, 1.106, 25.539], [8.891, 1.101, 25.581], [7.179, 0.67, 14.485], [9.219, 6.354, 23.77], [3.648, 4.606, 25.577], [10.054, 1.453, 17.421], [5.456, 3.934, 16.22], [0.11, 1.146, 21.864], [7.47, 9.331, 17.81], [10.37, 9.944, 19.916], [5.968, 0.54, 13.529], [5.409, 5.56, 17.039], [3.731, 7.891, 15.516], [9.775, 8.6, 15.298], [0.093, 2.007, 15.884], [1.963, 2.193, 15.67], [3.196, 10.453, 16.437], [4.629, 1.235, 14.41], [0.507, 3.923, 12.704], [4.792, 4.117, 14.668], [0.741, 9.294, 16.029], [3.266, 0.318, 19.07], [1.716, 6.41, 16.628], [1.168, 5.91, 18.316], [6.428, 8.063, 18.545], [2.714, 5.245, 18.904], [6.552, 7.343, 14.929], [8.131, 2.944, 19.824], [0.018, 8.26, 21.896], [0.18, 2.822, 19.887], [3.966, 1.259, 20.31], [9.902, 3.488, 15.565], [8.431, 9.523, 15.955], [7.916, 8.4, 21.088], [3.878, 8.03, 18.092], [3.545, 1.416, 15.852], [10.106, 8.966, 13.48]]}, "structure_after_r2SCAN": {"cell_angstrom": [10.5, 10.5, 31.0], "elements": "Si Si Si O O Si O Si O O O O O Si O Si O Si O O O Si O O Si O O O O O Si Si Si O Si Si O Si O O O O Si O Si O O O O O Si Si O O O Si Si O O O Si O O Si O O O O O O O O Hf O O O Hf O O O O O O O O O O O Hf Hf O O O O Hf O Hf Hf Hf Hf Hf O O O O Hf O Hf O Hf Hf O O O O Hf O O Hf O Hf Hf Hf O O Hf Hf O Hf Hf O O O O Hf O O O O O O O O O Mo O Mo O V O O Mo Mo O O O O O O O O Mo O O O O O O Mo O O O O V O", "tags": "1000001001111010101000100000111111001100000110100011111111101111011010001222122122122221111112211121212112121222112111222112211122122121112212211111111111111111111111111111111", "positions_angstrom": [[3.987, 6.278, 12.165], [4.351, 6.326, 9.001], [2.448, 8.462, 8.152], [2.838, 4.144, 6.312], [7.627, 9.33, 5.454], [5.653, 1.527, 7.901], [5.242, 0.688, 9.2], [7.677, 0.293, 6.148], [6.146, 0.677, 6.582], [10.173, 7.501, 18.548], [7.763, 7.747, 12.357], [3.965, 6.243, 10.555], [3.334, 7.711, 12.64], [7.079, 5.138, 6.254], [6.8, 1.062, 12.205], [1.261, 4.443, 6.562], [2.183, 3.781, 10.559], [0.442, 7.311, 6.503], [4.551, 9.225, 10.835], [1.574, 8.473, 6.768], [0.241, 3.421, 5.76], [9.214, 2.897, 6.077], [9.221, 5.577, 12.198], [8.537, 1.519, 5.418], [8.112, 7.9, 6.084], [5.745, 7.101, 8.842], [7.882, 7.853, 7.705], [10.353, 6.924, 7.953], [10.076, 3.922, 10.315], [9.195, 0.334, 12.431], [0.311, 7.328, 9.502], [8.335, 1.424, 11.632], [8.676, 6.868, 11.391], [1.052, 6.055, 10.159], [7.291, 6.694, 8.694], [4.309, 4.074, 6.99], [5.673, 8.921, 13.226], [6.564, 7.407, 13.398], [3.362, 9.729, 8.5], [4.557, 2.524, 7.303], [8.149, 4.062, 5.693], [8.451, 0.153, 7.566], [8.473, 1.536, 8.435], [9.754, 7.808, 10.622], [4.028, 10.367, 9.802], [7.405, 5.312, 7.846], [1.4, 8.499, 9.384], [3.285, 7.091, 8.066], [7.002, 2.208, 8.504], [9.685, 7.836, 5.65], [4.212, 9.027, 12.413], [9.754, 4.077, 11.905], [7.839, 6.314, 10.13], [3.1, 5.067, 12.728], [10.601, 0.997, 14.71], [10.475, 0.114, 13.36], [2.668, 0.976, 12.149], [8.723, 1.258, 10.04], [1.163, 0.507, 12.342], [4.376, 4.826, 8.425], [2.222, 3.825, 12.197], [5.516, 6.378, 12.689], [2.931, 2.461, 12.695], [0.975, 4.495, 9.754], [0.984, 4.418, 8.181], [3.017, 0.856, 10.576], [3.617, 10.418, 12.961], [9.368, 2.627, 7.675], [8.662, 2.923, 12.19], [7.318, 6.586, 5.52], [1.026, 5.926, 5.924], [5.529, 4.662, 6.065], [8.053, 9.097, 22.009], [5.339, 5.55, 24.232], [7.826, 0.304, 25.991], [5.339, 9.05, 24.234], [10.638, 3.708, 20.879], [7.869, 5.551, 24.035], [2.622, 5.546, 24.056], [7.562, 2.877, 15.74], [7.826, 3.802, 25.989], [5.027, 0.296, 26.052], [6.62, 9.297, 20.573], [10.266, 7.298, 26.055], [2.581, 3.797, 26.012], [7.826, 7.307, 25.985], [10.596, 2.043, 24.24], [4.059, 7.924, 21.161], [10.728, 0.457, 20.661], [6.373, 7.302, 16.784], [5.017, 2.446, 17.139], [4.007, 3.779, 22.111], [6.5, 5.528, 20.54], [7.868, 9.057, 24.031], [3.878, 5.547, 25.635], [4.222, 2.022, 20.36], [5.755, 7.455, 20.374], [5.355, 3.738, 20.787], [11.714, 0.295, 24.535], [2.798, 2.186, 21.942], [9.119, 9.048, 25.619], [7.612, 8.872, 16.923], [2.623, 9.048, 24.054], [9.167, 3.814, 22.276], [6.615, 1.96, 20.392], [3.878, 2.046, 25.635], [9.613, 5.457, 20.46], [11.711, 3.795, 24.537], [4.039, 0.168, 21.963], [9.119, 5.548, 25.622], [3.878, 9.048, 25.636], [10.595, 9.046, 24.238], [2.214, 7.08, 18.825], [1.546, 5.122, 20.038], [7.871, 2.046, 24.032], [8.061, 2.063, 21.926], [10.409, 6.667, 15.496], [9.263, 0.233, 22.051], [9.119, 2.045, 25.621], [5.026, 7.297, 26.051], [6.457, 3.8, 24.516], [8.103, 5.602, 21.867], [11.073, 7.014, 20.421], [2.623, 2.042, 24.053], [5.342, 2.049, 24.236], [2.57, 8.974, 21.935], [3.407, 7.956, 17.357], [6.811, 7.341, 22.332], [6.456, 7.301, 24.513], [6.458, 0.3, 24.515], [9.124, -0.563, 19.425], [2.582, 7.299, 26.012], [10.265, 3.794, 26.053], [12.439, 3.745, 17.686], [11.712, 7.298, 24.537], [6.733, 3.747, 22.332], [11.842, 3.559, 22.422], [6.675, 0.412, 22.38], [2.582, 0.299, 26.012], [10.268, 0.294, 26.054], [7.58, -0.179, 14.477], [10.596, 5.547, 24.243], [5.025, 3.799, 26.05], [10.686, 1.493, 17.526], [6.144, 3.686, 16.14], [1.47, 0.336, 22.34], [8.796, 8.586, 18.34], [11.72, 9.152, 20.36], [6.325, 0.2, 13.71], [6.522, 5.225, 16.971], [4.794, 8.006, 15.913], [10.84, 8.302, 15.432], [0.71, 2.177, 16.081], [2.62, 2.114, 15.651], [3.673, 10.479, 16.968], [5.222, 0.97, 14.792], [0.671, 3.874, 12.701], [5.326, 4.0, 14.672], [2.045, 8.505, 15.865], [4.76, -0.288, 19.305], [3.263, 5.996, 16.904], [2.683, 5.122, 18.461], [7.604, 7.42, 18.966], [4.228, 4.655, 19.216], [7.084, 7.049, 14.817], [9.432, 2.128, 20.392], [1.423, 7.356, 22.258], [1.463, 2.048, 20.356], [5.35, 0.48, 20.712], [10.392, 3.619, 15.819], [9.991, 9.212, 16.635], [9.274, 7.614, 21.5], [5.081, 7.52, 18.438], [4.085, 1.333, 16.191], [10.538, 9.028, 13.732]]}, "run_times": ["melt and quench of 2 cells with the learned potential PET-MAD, 64 runs (175 atoms): 3,344 to 6,126 s each on 4 vCPUs (AMD EPYC, Intel Xeon).", "r²SCAN relaxation, 128 runs (175 atoms): 108 to 1,922 s each on 16 vCPUs (AMD EPYC, Intel Xeon).", "HSE06 single point, 3 runs (175 atoms): 608 to 1,364 s each on 16 vCPUs (AMD EPYC, Intel Xeon)."]}